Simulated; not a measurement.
{"reaction": "AuCl(NH3) → AuCl + NH3", "what": "Loss of NH3 from amminechlorogold as a neutral molecule, in the gas", "ligands": {"NH3": "ammine"}, "about": "Each species is calculated as one uncharged molecule in vacuum, in its lowest form found, whatever its form in a real solid, liquid or vapour. Molecules are chosen to fill series, and some have never been made.", "series": ["Loss of NH3 from MCl(NH3) as a neutral molecule, in the gas", "Loss of L from AuClL as a neutral molecule, in the gas"], "method": {"program": "The DFT code, in Gaussian basis sets, with all electrons and scalar relativity (X2C).", "structures": "Shapes, conformers and spins were searched with the learned potential OrbMol-v2. The lowest few of each spin were then relaxed in PBE0-D3(BJ), which also gave the harmonic vibrations. That used x2c-TZVPPall on C and H, and the energies' basis on other atoms.", "energies": "Single points on those structures, each with a search for lower electronic states, in x2c-TZVPPall (quadruple zeta from K on) with added diffuse functions, and with no counterpoise correction. Open shells are unrestricted, and so is a singlet where that lowers it. Each species has the spin that is lowest in ωB97M-V, which is the main method. ωB97M(2) is a double hybrid. Its second-order term can fail badly for a partly filled d shell, above all in the first row.", "CCSD(T)": "On restricted Hartree–Fock orbitals, in x2c-TZVPPall, plus MP2's change on going to x2c-QZVPPall with added diffuse functions. Hf to Hg instead have cc-pwCVTZ-PP and cc-pwCVQZ-PP, with core potentials. The valence is correlated, with any shells just under it, and the rest is frozen. It isn't extrapolated to a complete basis.", "thermal_terms": "An ideal gas at 1 bar, of rigid rotors with PBE0-D3(BJ)'s unscaled harmonic vibrations. The entropy of modes under about 100 cm⁻¹ is damped by Grimme's formula. Only one conformer counts, so entropies and free energies of floppy molecules are rough. All the methods share these terms, and the spin–orbit shift.", "charges_and_bond_orders": "Intrinsic charges and spin populations come from the DFT code's own form of intrinsic atomic orbitals, and bond orders are Wiberg–Mayer indices in similar orbitals.", "spin_orbit_coupling": "Its shift is that of self-consistent two-component PBE0, in a triple-zeta basis with spin–orbit core potentials on heavy atoms. A light degenerate radical has its first-order lowering instead, and a free F, Cl or Br atom has its hydride's shift plus that lowering (an atom's from the DFT code's built-in PBE atom)."}, "check_against_measurements": "On 25 measured binding enthalpies of neutral ligands (mostly CO on transition metals, and amines and ethers on group 13), ωB97M-V is off by a mean of 13 kJ/mol (12%), and misses the marks that were set beforehand. Its changes between like molecules are 52% off, and 23 of the 27 clear ones have the right sign. The other methods' mean errors are PBE0-D3(BJ) 14% (a miss), r²SCAN-D4 17% (a miss), ωB97M(2) 27% (a miss), CCSD(T) 9.9% on 18. CCSD(T)'s leaves out 2 cases with a free Cu atom or opposed spins, withheld by a rule made after this check showed that such values can be far off.", "check_of_the_search": "Of 139 random reactions that were searched again, with 2.5 times the effort and other random starts, 0 of 263 species and 2 of 32 saddles came out over 4 kJ/mol lower. The largest fall in a barrier was 41 kJ/mol (13%). The reaction enthalpies moved by a mean of 0.1 kJ/mol (0.04%). That leaves out 1 whose repeat hadn't ended.", "products_less_reactants": {"enthalpy_at_298_K_kJ_per_mol": {"ωB97M-V": 182.2, "PBE0-D3(BJ)": 190.8, "r²SCAN-D4": 199.4, "ωB97M(2)": 195.1, "CCSD(T)": 191.8}, "agreement": "The 5 values agree on its sign. They span 17 kJ/mol, or 9% of ωB97M-V's.", "its_parts_kJ_per_mol": {"ωB97M-V electronic energy": 189.1, "spin–orbit shift": 2.6, "PBE0-D3(BJ) zero-point energy": -13.4, "heating to 298 K": 3.9}, "PBE0-D3(BJ)_entropy_at_298_K_J_per_mol_K": 143, "ωB97M-V_Gibbs_energy_at_1_bar_kJ_per_mol": {"298 K": 139, "500 K": 110, "700 K": 81}, "D3(BJ)_dispersion's_part_of_PBE0's_value_kJ_per_mol": 5.1}, "the_broken_bond_in_PBE0-D3(BJ)": {"ligand": "NH3", "distances_Å": {"Au–N": 2.073}, "bond_order": 0.39, "relaxed_force_constant_N_per_m": 192, "ligand's_intrinsic_charge_e": 0.22, "ligand's_Bader_charge_e": 0.23, "electronic_energy_to_part_the_unrelaxed_fragments_kJ_per_mol": 198, "their_relaxation_afterwards_kJ_per_mol": {"the rest": 0, "the ligand": 0}}, "ceilings_on_the_rate": {"method": "A rough ceiling, as no path was searched: the equilibrium constant, times the rate at which the two products would rejoin if every collision of hard spheres 5 Å across did so, and at most kT/h. A barrier to rejoining, a change of spin or the need to line up makes the real rate lower, perhaps by powers of ten. It's the forward rate alone, in the high-pressure limit, so a small molecule at a reactor's pressure can be far slower, and a surface far faster. The rates aren't checked against measurements, and an error of 10 kJ/mol changes one 8-fold at 300 °C. The methods share their entropies, whose error can be tenfold too, and isn't in the spread.", "200 °C": {"log10_of_the_rate_per_s": {"ωB97M-V": -2.6, "PBE0-D3(BJ)": -3.6, "r²SCAN-D4": -4.5, "ωB97M(2)": -4.0, "CCSD(T)": -3.7}, "spread_across_methods_in_powers_of_ten": 1.9, "in_ωB97M-V": {"set_by": "the products' parting", "ΔH_kJ_per_mol": 182, "log10_of_the_prefactor_of_exp(−ΔH/RT)_per_s": 17.5}}, "300 °C": {"log10_of_the_rate_per_s": {"ωB97M-V": 0.9, "PBE0-D3(BJ)": 0.1, "r²SCAN-D4": -0.7, "ωB97M(2)": -0.3, "CCSD(T)": 0.0}, "spread_across_methods_in_powers_of_ten": 1.6, "in_ωB97M-V": {"set_by": "the products' parting", "ΔH_kJ_per_mol": 181, "log10_of_the_prefactor_of_exp(−ΔH/RT)_per_s": 17.4}}, "400 °C": {"log10_of_the_rate_per_s": {"ωB97M-V": 3.3, "PBE0-D3(BJ)": 2.6, "r²SCAN-D4": 2.0, "ωB97M(2)": 2.3, "CCSD(T)": 2.6}, "spread_across_methods_in_powers_of_ten": 1.3, "in_ωB97M-V": {"set_by": "the products' parting", "ΔH_kJ_per_mol": 180, "log10_of_the_prefactor_of_exp(−ΔH/RT)_per_s": 17.3}}}, "species": [{"species": "AuCl(NH3)", "name": "amminechlorogold", "formula": "H3AuClN", "spin": "singlet", "starts_relaxed": {"by the learned potential": 40, "by DFT, until clearly higher": 3}, "in_PBE0-D3(BJ)": {"bonds_to_the_centre": [{"ligand": "Cl", "count": 1, "distances_Å": {"Au–Cl": 2.224}, "bond_order": 0.63, "relaxed_force_constant_N_per_m": 257, "ligand's_intrinsic_charge_e": -0.56}, {"ligand": "NH3", "count": 1, "distances_Å": {"Au–N": 2.073}, "bond_order": 0.39, "relaxed_force_constant_N_per_m": 192, "ligand's_intrinsic_charge_e": 0.22}], "angles_degrees": {"Cl–Au–N": [180]}, "centre's_charge_e": {"intrinsic": 0.34, "Bader": 0.27}, "dipole_moment_D": 8.73, "highest_filled_level_eV": -6.94, "orbital_gap_eV": 5.58, "zero_point_energy_kJ_per_mol": 106.2, "entropy_at_298_K_J_per_mol_K": 301, "strongest_harmonic_infrared_bands_[cm⁻¹,km/mol]": [[379, 21], [687, 25], [1244, 115], [1657, 53], [3606, 100]], "atoms_Å": "Au 0.000 0.000 0.000; Cl -0.837 -0.978 1.813; N 0.780 0.911 -1.690; H 0.162 0.792 -2.485; H 1.681 0.515 -1.933; H 0.907 1.906 -1.540"}}, {"species": "AuCl", "name": "gold monochloride", "formula": "AuCl", "spin": "singlet", "spins_tried": ["singlet", "triplet"], "starts_relaxed": {"by the learned potential": 14, "by DFT, until clearly higher": 2}, "in_PBE0-D3(BJ)": {"bonds_to_the_centre": [{"ligand": "Cl", "count": 1, "distances_Å": {"Au–Cl": 2.212}, "bond_order": 0.87, "relaxed_force_constant_N_per_m": 243, "ligand's_intrinsic_charge_e": -0.42}], "centre's_charge_e": {"intrinsic": 0.42, "Bader": 0.36}, "dipole_moment_D": 3.75, "highest_filled_level_eV": -8.01, "orbital_gap_eV": 4.24, "zero_point_energy_kJ_per_mol": 2.2, "entropy_at_298_K_J_per_mol_K": 252, "strongest_harmonic_infrared_bands_[cm⁻¹,km/mol]": [[371, 10]], "atoms_Å": "Au 0.000 0.000 0.000; Cl 0.393 0.899 1.983"}}, {"species": "NH3", "name": "ammonia", "formula": "H3N", "smiles": "N", "spin": "singlet"}], "run_times": ["search over shapes, conformers and spins, with the learned potential OrbMol-v2, 3 runs (2 to 6 atoms): 10 to 28 s each on 4 vCPUs (AMD EPYC).", "PBE0-D3(BJ) relaxations and vibrations, in the DFT code, 3 runs (2 to 6 atoms): 7 to 232 s each on 4 vCPUs (AMD EPYC).", "single points in four functionals, with PBE0's charges and bond orders, in the DFT code, 3 runs (2 to 6 atoms): 15 to 64 s each on 4 vCPUs (AMD EPYC).", "PBE0 single points without and with spin–orbit coupling, in the DFT code, 3 runs (2 to 6 atoms): 3 to 8 s each on 4 vCPUs (AMD EPYC).", "CCSD(T) in a triple-zeta basis, and MP2 in a quadruple-zeta one, in the DFT code, 2 runs (2 to 6 atoms): 7 to 25 s each on 8 vCPUs (AMD EPYC).", "CCSD(T) in a triple-zeta basis, and MP2 in a quadruple-zeta one, in the DFT code (4 atoms): 3 s on 4 vCPUs (AMD EPYC).", "PBE0-D3(BJ) single points of the two unrelaxed fragments, in the DFT code (2 atoms): 13 s on 4 vCPUs (AMD EPYC)."]}